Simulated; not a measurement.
{"formula": "Rb3TlCl6", "space_group": "P2_1/c", "property": "refractive index and optical absorption", "method": {"name": "r²SCAN+rVV10 by independent particles, moved to HSE06's gap, without excitons, local fields, phonons or spin–orbit coupling", "program": "dft", "known_error": "In our tests on 54 crystals with direct gaps over 1.2 eV, it missed the refractive index measured below the gap by 3% on average, while Abbe numbers were about a quarter too high, and absorption near the edge was often only half the measured."}, "notes": ["If p, d or f levels of Tl form a band edge, spin–orbit coupling mixes them, which can brighten a weak or forbidden transition, though not one that parity forbids, and can shrink the spread between polarisations.", "The onsets share the error of HSE06's gap. In our tests on 150 semiconductors to which it gave 1 to 4 eV, HSE06 missed the measured gap by 0.3 eV on average, and was up to about 1 eV too narrow in ionic ones.", "The remaining notes are on the crystal's structure and ground state.", "The gap of a halide in r²SCAN+rVV10 is typically 25 to 35% too narrow, by our tests."], "values": {"refractive_index_at_long_wavelengths": 1.73, "electronic_permittivity": 3.01, "refractive_index_at_589_nm": 1.78, "refractive_index_at_589_nm_by_polarisation": {"along b": 1.77, "nearly perpendicular to the ab plane": 1.77, "at 7° from a": 1.79}, "birefringence_at_long_wavelengths": 0.015, "birefringence_at_589_nm": 0.016, "abbe_number": 22, "onset_of_direct_absorption_at_1_per_μm_eV": 3.8, "onset_above_band_gap_eV": 0.23, "onset_of_direct_absorption_at_10_per_μm_eV": 4.08, "direct_absorption_at_589_nm_per_μm": 0, "efficiency_of_an_ideal_solar_cell_0.5_μm_thick_by_direct_absorption_percent": 0.3}, "structure": {"cell": {"a": 13.186, "b": 7.868, "c": 12.403, "beta": 107.83}, "sites": [["Rb", "4e", 0.0952, 0.0486, 0.3588], ["Rb", "4e", 0.316, 0.5642, 0.2623], ["Rb", "4e", 0.3176, 0.0697, 0.1166], ["Tl", "2a", 0, 0, 0], ["Tl", "2d", 0.5, 0, 0.5], ["Cl", "4e", 0.099, 0.2227, 0.6076], ["Cl", "4e", 0.1228, 0.4985, 0.376], ["Cl", "4e", 0.1276, 0.6907, 0.6509], ["Cl", "4e", 0.3464, 0.7012, 0.0064], ["Cl", "4e", 0.348, 0.2086, 0.3932], ["Cl", "4e", 0.4987, 0.6404, 0.8075]], "relaxed_in": "r²SCAN+rVV10", "starting_structure": "a measured one from the Crystallography Open Database"}, "ground_state": {"method": "r²SCAN+rVV10", "program": "dft", "energy_above_hull_meV_per_atom": 0, "magnetic_order": "none"}, "notes_on_the_results": {"notes": ["Every transition is moved up by 0.80 eV, which makes the least direct gap 3.57 eV, as in HSE06. That is also its band gap.", "The transition across r²SCAN+rVV10's least direct gap, at Γ, is forbidden or nearly so: its Kane energy 2|p|²/m is under 0.01 eV. The first transition at that point whose mean Kane energy is 1 eV or more lies 0.30 eV higher.", "Some polarisation reaches 1 per μm at 3.77 eV, and at 3.88 eV all of them do, a spread of 0.11 eV. The first polarisation lies along b and the last at 4° from a, 90° apart.", "Up to 11 eV, the mean ε₂, smoothed by 0.1 eV, has peaks of 2.1 at 4.4 eV, 4.8 at 6.0 eV and 4.3 at 8.9 eV."]}, "run_times": {"this_property": ["HSE06 single point with band energies (40 atoms, 9 k-points, bands at 7 k-points): 50 s on 32 vCPUs (AMD EPYC).", "r²SCAN+rVV10 single point with independent-particle optics (40 atoms, 18 k-points, 377 bands, k·p interpolation between the k-points): 55 s on 16 vCPUs (AMD EPYC).", "r²SCAN+rVV10 single point with independent-particle optics (40 atoms, 18 k-points, 1 k-point for the optics, 88 empty bands): 46 s on 16 vCPUs (AMD EPYC).", "Together these used 54 vCPU-minutes."]}}